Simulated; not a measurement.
{"formula": "SrAuGe3", "space_group": "I4mm", "property": "relaxed structure and formation energy", "method": {"name": "r²SCAN", "program": "our DFT code", "known_error": "On alloys and other crystals with few anions or none in our tests, it missed measured formation enthalpies by 0.05 eV per atom and volumes by 1.5% on average. Its competing phases and elements may have used any of our builds. Put on one zero, their energies agreed within 0.13 meV per atom in nine of ten, but about one magnetic run in fifty ended in another state."}, "notes": ["A learned potential took the relaxation's first steps, and DFT finished it. No distortion of lower symmetry was looked for, except any that an order of spins or orbitals brings, so the crystal may be unstable against one.", "The values with spin–orbit coupling rest on a further run, with no atom moved. All the others leave it out. In our tests on six compounds, our DFT code and VASP differed by 0.01 eV per atom on average in the coupling's effect on the formation energy.", "The hull is built from a list of measured and predicted phases of these elements, in the same method. Most of those were relaxed by a learned potential and then loosely by DFT, which in a few left the potential's cell as it was.", "In our tests the cohesive energies of 22 transition metals missed by 0.4 eV per atom on average, and a compound carries its elements' errors in proportion.", "The states at the Fermi level are averaged over about 0.1 eV.", "A label such as Ge1 counts that element's sites, in the structure's order.", "The formation energy is relative to fcc Sr (ferromagnetic in r²SCAN, unlike the real metal; the moments lower that metal by about 8 meV per Sr atom), fcc Au and diamond Ge.", "Our list of phases has no other structure of this formula, so none was compared."], "structure": {"cell": {"a": 4.611, "c": 10.206}, "sites": [["Sr", "2a", 0, 0, 0], ["Au", "2a", 0, 0, 0.3639], ["Ge", "2a", 0, 0, 0.6145], ["Ge", "4b", 0, 0.5, 0.2449]], "relaxed_in": "r²SCAN", "before_relaxation": {"source": "a guess, made by putting other elements into a known structure and scaling its cell", "space_group": "I4mm", "cell": {"a": 4.643, "c": 10.365}, "sites": [["Sr", "2a", 0, 0, 0], ["Au", "2a", 0, 0, 0.3584], ["Ge", "2a", 0, 0, 0.602], ["Ge", "4b", 0, 0.5, 0.2487]]}}, "values": {"formation_energy_eV_per_atom": -0.413, "energy_above_hull_meV_per_atom": 47, "cohesive_energy_eV_per_atom": 3.78, "band_gap_eV": 0.0, "states_at_fermi_level_per_eV_per_atom": 0.25, "unenhanced_sommerfeld_coefficient_mJ_per_K2_per_mol_of_atoms": 0.59, "density_g_per_cm3": 7.69, "volume_Å3_per_atom": 21.7, "magnetic_order": "none", "formation_energy_with_spin_orbit_eV_per_atom": -0.428, "band_gap_with_spin_orbit_eV": 0.0, "states_at_fermi_level_with_spin_orbit_per_eV_per_atom": 0.25, "dimensions_of_bonding": 3, "is_polar": true, "nearest_neighbours_Å": {"Au–Ge": 2.56, "Sr–Ge": 3.4}, "neighbours": {"Sr": "12 Ge (4 at 3.40, 4 at 3.46 and 4 at 3.48 Å) and 5 Au (4 at 3.54 and 1 at 3.71 Å) [1 more Ge at 3.93 Å]", "Au": "5 Ge (1 at 2.56 and 4 at 2.61 Å) and 5 Sr (4 at 3.54 and 1 at 3.71 Å)", "Ge1": "1 Au at 2.56 Å, 4 Ge at 2.66 Å and 4 Sr at 3.46 Å [1 more Sr at 3.93 Å]", "Ge2": "2 Au at 2.61 Å, 2 Ge at 2.66 Å and 4 Sr (2 at 3.40 and 2 at 3.48 Å) [4 more Ge at 3.26 Å]"}, "lowest_mixture_of_other_formulas": [{"formula": "Sr2AuGe3", "space_group": "Fmmm", "share_of_atoms": 0.4, "formation_energy_eV_per_atom": -0.722, "structure_is_from": "OQMD"}, {"formula": "SrAu2Ge2", "space_group": "I4/mmm", "share_of_atoms": 0.333, "formation_energy_eV_per_atom": -0.514, "structure_is_from": "the Materials Project"}, {"formula": "Ge", "share_of_atoms": 0.267}], "energy_above_that_mixture_meV_per_atom": 47}, "notes_on_the_results": {"notes": ["The relaxed crystal is itself among the listed phases, one built by analogy.", "No moments survive from a start with parallel spins."]}, "run_times": {"relaxation_and_ground_state": ["The learned potential PET-MAD, first guess at the structure, which DFT may not use (5 atoms): 17 s on 4 vCPUs (AMD EPYC).", "Our DFT code, r²SCAN single point, 4 runs (5 atoms): from 8 s (75 k-points, spin-polarised) to 15 s (864 k-points) on 4 vCPUs (AMD EPYC), summing to 46 s.", "Our DFT code, r²SCAN relaxation, 2 runs (5 atoms): 18 s (400 k-points, 5 steps) and 24 s (864 k-points, 4 steps) on 4 vCPUs (AMD EPYC).", "Our DFT code, r²SCAN single point with band energies (5 atoms, 400 k-points, bands at 199 k-points): 25 s on 4 vCPUs (AMD EPYC).", "Our DFT code, r²SCAN single point with density of states (5 atoms, 243 k-points, 1,944-point k-mesh for the density of states): 21 s on 4 vCPUs (AMD EPYC).", "Our DFT code, r²SCAN+SOC single point with density of states (5 atoms, 243 k-points, 1,944-point k-mesh for the density of states): 15 s on 16 vCPUs (AMD EPYC).", "Together these used 14 vCPU-minutes."]}}